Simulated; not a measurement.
{"material": "Pb on O-terminated diamond(111)", "family": "contacts to diamond", "design": {"semiconductor": "diamond", "face": "(111)", "contact": "Pb", "termination": "O"}, "name": "Pb on O-terminated diamond(111)", "semiconductor": "diamond", "semiconductor_face": "(111)", "contact": "Pb", "contact_structure": "fcc", "contact_space_group": "Fm-3m", "spin": "none, so any magnetic order is left out", "terminating_element": "O", "segregated_element": null, "method": "Periodic cells of alternating semiconductor and contact, each with two interfaces and its own orientation of the contact, which takes the strain. The learned potential PET-MAD chose each cell's endings and arrangement. Our DFT code then relaxed all but the semiconductor's middle in r²SCAN (PAW, 480 eV). A barrier joins r²SCAN's Fermi level to the bulk's HSE06 band edges through the electrostatic potential in that middle, with spin–orbit coupling in the valence edge. It and the interface energy are means of the cell's two interfaces. The interface energy is against the bulk semiconductor and the strained contact, whose strain energy is the learned potential's, at the chemical potentials given, which are in the middle of any range that is left free, and against the pure element for any added atoms. That with no reservoir has each cell at the potentials that favour it least, of those that the two crystals allow. A relaxation has settled once its forces are under 0.12 eV/Å and the next step promises under 0.03 eV, or once they are under 0.35 eV/Å and two steps have gained under 0.03 eV.", "check_against_measurements": {"summary": "This method failed its comparison with measurements on such contacts. Against published hole barriers of 38 contacts on bare or terminated diamond, it was 0.62 eV off (root mean square), and 0.31 eV too high on average. The difference between two contacts or terminations was 0.66 eV off, which ties with the 0.67 eV of predicting none. Compounds and interface energies are unchecked. That comparison came before terminated faces were made to keep their order, and a rerun of most of those cases was no better. The calculated gap is 5.30 eV, against a measured 5.47 (as quoted by Baumann and Nemanich, Journal of Applied Physics 83, 2072, 1998). So these values are this method's, and aren't known to be a real contact's.", "properties": {}}, "notes": ["the interface energy includes the added atoms' binding, against their own gas or crystal, so it can be negative", "every interface is clean and at 0 K; the search lets the outer 3 to 4 Å of each crystal mix, which for a reactive metal can take up most or all of the contact, as that may be only 11 Å thick", "the search is short and can miss the lowest arrangement, and the barriers have no image lowering or band bending", "the k-mesh is shifted to leave out the zone's centre, so states at a band's very edge aren't sampled; a negative barrier means that the Fermi level lies in the band, and its size is rough", "VASP supplied the band edges' small steps from the k-mesh to the true extrema, and the spin–orbit shift", "each face has one terminating atom for each of its outer atoms, and the search favoured arrangements that keep that layer on it under the contact"], "electron_barrier_eV": 4.13, "hole_barrier_eV": 1.17, "hse06_band_gap_eV": 5.3, "interface_energy_J_per_m2": -1.72, "interface_energy_with_no_reservoir_J_per_m2": -1.72, "values_are": "means over the cells", "cells_without_a_result": 0, "barrier_standard_error_eV": 0.3, "barrier_standard_error_is": "from the 0.52 eV by which such a contact's cells usually scatter", "chemical_potentials_against_the_elements_eV": {"C": 0.0, "Pb": 0.0}, "cells": [{"contact_face": "(111)", "contact_strains_percent": [6.9, 6.9], "area_angstrom2": 49.4, "formula": "C198O18Pb24", "electron_barrier_eV": 4.11, "hole_barrier_eV": 1.19, "interface_energy_J_per_m2": -1.66, "k_mesh": [4, 4, 1], "largest_force_eV_per_angstrom": 0.193, "relaxation_settled": true, "thickest_mixed_layer_angstrom": 0.0, "contact_atoms": 24, "contact_atoms_over_3.6_angstrom_from_the_semiconductors": 16, "structure_from_the_learned_potential": {"lattice_angstrom": [[7.553, 0.0, 0.0], [-3.777, 6.541, 0.0], [1.224, -1.893, 41.687]], "species": ["Pb", "Pb", "Pb", "Pb", "Pb", "Pb", "Pb", "Pb", "O", "O", "O", "O", "O", "O", "O", "O", "O", "C", "C", "C", "C", "C", "C", "C", "C", "C", "C", "C", "C", "C", "C", "C", "C", "C", "C", "C", "C", "C", "C", "C", "C", "C", "C", "C", "C", "C", "C", "C", "C", "C", "C", "C", "C", "C", "C", "C", "C", "C", "C", "C", "C", "C", "C", "C", "C", "C", "C", "C", "C", "C", "C", "C", "C", "C", "C", "C", "C", "C", "C", "C", "C", "C", "C", "C", "C", "C", "C", "C", "C", "C", "C", "C", "C", "C", "C", "C", "C", "C", "C", "C", "C", "C", "C", "C", "C", "C", "C", "C", "C", "C", "C", "C", "C", "C", "C", "C", "C", "C", "C", "C", "C", "C", "C", "C", "C", "C", "C", "C", "C", "C", "C", "C", "C", "C", "C", "C", "C", "C", "C", "C", "C", "C", "C", "C", "C", "C", "C", "C", "C", "C", "C", "C", "C", "C", "C", "C", "C", "C", "C", "C", "C", "C", "C", "C", "C", "C", "C", "C", "C", "C", "C", "C", "C", "C", "C", "C", "C", "C", "C", "C", "C", "C", "C", "C", "C", "C", "C", "C", "C", "C", "C", "C", "C", "C", "C", "C", "C", "C", "C", "C", "C", "C", "C", "C", "C", "C", "C", "C", "C", "C", "C", "C", "C", "C", "C", "O", "O", "O", "O", "O", "O", "O", "O", "O", "Pb", "Pb", "Pb", "Pb", "Pb", "Pb", "Pb", "Pb", "Pb", "Pb", "Pb", "Pb", "Pb", "Pb", "Pb", "Pb"], "cartesian_positions_angstrom": [[0.732, 2.801, -17.051], [4.093, 3.096, -16.944], [2.317, 5.833, -16.798], [-1.945, 6.135, -17.03], [2.465, 3.346, -13.4], [-0.047, 1.015, -13.402], [3.901, 0.433, -13.382], [-1.398, 3.968, -13.362], [3.779, 2.184, -11.992], [1.254, 2.163, -11.974], [6.271, 2.186, -11.97], [-1.346, 6.476, -11.956], [0.099, 4.42, -11.935], [5.207, 0.005, -11.88], [4.85, 4.352, -11.854], [2.493, 4.542, -11.808], [3.834, 6.367, -11.808], [3.766, 2.177, -10.582], [-1.269, 6.525, -10.579], [1.252, 2.175, -10.57], [0.005, 4.368, -10.563], [-1.259, 2.183, -10.565], [5.056, 0.007, -10.534], [5.009, 4.353, -10.517], [3.782, 6.522, -10.488], [2.508, 4.38, -10.487], [3.77, 0.724, -10.044], [-0.001, 2.906, -10.038], [-1.265, 5.085, -10.023], [2.511, 2.902, -10.029], [5.027, 2.895, -10.02], [1.264, 0.727, -10.007], [6.297, 0.733, -9.993], [1.247, 5.094, -9.975], [3.772, 5.082, -9.931], [3.773, 0.726, -8.49], [-0.002, 2.905, -8.49], [5.031, 2.896, -8.481], [-1.261, 5.085, -8.482], [2.516, 2.9, -8.482], [1.264, 0.728, -8.473], [6.295, 0.73, -8.468], [1.252, 5.093, -8.46], [3.774, 5.084, -8.438], [-1.262, 3.63, -7.969], [1.256, 3.632, -7.961], [5.033, 1.45, -7.958], [-0.005, 5.816, -7.958], [-0.0, 1.455, -7.958], [2.519, 1.453, -7.959], [3.776, 3.626, -7.949], [-2.516, 5.813, -7.948], [2.514, 5.817, -7.938], [-1.262, 3.632, -6.425], [1.257, 3.63, -6.419], [-0.0, 1.455, -6.42], [-0.005, 5.818, -6.419], [5.03, 1.45, -6.417], [2.519, 1.453, -6.417], [2.513, 5.816, -6.409], [-2.515, 5.814, -6.414], [3.774, 3.628, -6.415], [-0.004, 4.36, -5.911], [5.034, 4.357, -5.905], [1.258, 2.178, -5.903], [-3.777, 6.542, -5.902], [3.775, 2.179, -5.9], [2.516, 4.358, -5.904], [-1.262, 2.179, -5.907], [1.254, 6.541, -5.899], [2.516, 0.0, -5.898], [1.258, 2.18, -4.364], [3.776, 2.178, -4.362], [-0.003, 4.36, -4.367], [2.516, 4.361, -4.365], [-2.517, 4.36, -4.364], [0.0, -0.0, -4.364], [5.034, 0.001, -4.363], [2.515, 0.001, -4.361], [-1.261, 2.18, -4.368], [5.034, 2.906, -3.852], [3.775, 5.087, -3.852], [6.294, 0.727, -3.852], [-0.002, 2.904, -3.851], [-1.261, 5.089, -3.848], [1.256, 0.727, -3.848], [2.517, 2.908, -3.853], [1.258, 5.088, -3.851], [3.776, 0.726, -3.85], [5.036, 2.907, -2.313], [3.777, 5.088, -2.313], [6.294, 0.727, -2.313], [0.0, 2.907, -2.313], [-1.259, 5.088, -2.313], [1.259, 0.727, -2.313], [2.518, 2.907, -2.313], [1.259, 5.088, -2.313], [3.777, 0.727, -2.313], [-1.259, 3.634, -1.799], [-2.518, 5.814, -1.799], [0.0, 1.454, -1.799], [1.259, 3.634, -1.799], [0.0, 5.814, -1.799], [2.518, 1.454, -1.799], [3.777, 3.634, -1.799], [2.518, 5.814, -1.799], [5.036, 1.454, -1.799], [-1.259, 3.634, -0.257], [-2.518, 5.814, -0.257], [0.0, 1.454, -0.257], [1.259, 3.634, -0.257], [0.0, 5.814, -0.257], [2.518, 1.454, -0.257], [3.777, 3.634, -0.257], [2.518, 5.814, -0.257], [5.036, 1.454, -0.257], [0.0, 4.361, 0.257], [-1.259, 6.541, 0.257], [1.259, 2.18, 0.257], [2.518, 4.361, 0.257], [1.259, 6.541, 0.257], [3.777, 2.18, 0.257], [5.036, 4.361, 0.257], [0.0, 0.0, 0.257], [-1.259, 2.18, 0.257], [0.0, 4.361, 1.799], [-1.259, 6.541, 1.799], [1.259, 2.18, 1.799], [2.518, 4.361, 1.799], [1.259, 6.541, 1.799], [3.777, 2.18, 1.799], [5.036, 4.361, 1.799], [0.0, 0.0, 1.799], [-1.259, 2.18, 1.799], [1.259, 5.088, 2.313], [3.777, 0.727, 2.313], [2.518, 2.907, 2.313], [3.777, 5.088, 2.313], [6.294, 0.727, 2.313], [5.036, 2.907, 2.313], [-1.259, 5.088, 2.313], [1.259, 0.727, 2.313], [0.0, 2.907, 2.313], [1.261, 5.086, 3.85], [3.781, 0.725, 3.851], [2.518, 2.906, 3.852], [3.78, 5.087, 3.851], [6.297, 0.722, 3.85], [5.038, 2.908, 3.853], [-1.258, 5.084, 3.853], [1.259, 0.725, 3.851], [0.004, 2.906, 3.851], [2.519, 5.81, 4.363], [0.002, 5.812, 4.362], [-2.515, 5.813, 4.365], [5.039, 1.453, 4.365], [1.26, 3.634, 4.364], [0.0, 1.453, 4.366], [2.52, 1.451, 4.363], [-1.255, 3.632, 4.366], [3.777, 3.633, 4.367], [2.52, 5.809, 5.9], [0.006, 5.809, 5.9], [1.261, 3.631, 5.9], [-2.515, 5.81, 5.904], [5.039, 1.451, 5.906], [0.001, 1.452, 5.906], [2.521, 1.452, 5.905], [-1.255, 3.63, 5.904], [3.778, 3.629, 5.908], [0.003, 4.358, 6.413], [3.776, 6.537, 6.415], [1.262, 2.182, 6.416], [6.295, 2.181, 6.419], [3.781, 2.176, 6.422], [-1.25, 6.535, 6.414], [2.516, 4.356, 6.415], [5.04, 4.354, 6.417], [1.262, 6.536, 6.416], [3.777, 6.536, 7.943], [1.262, 2.181, 7.95], [0.005, 4.358, 7.955], [-1.249, 6.532, 7.949], [-1.256, 2.182, 7.956], [2.516, 4.354, 7.953], [3.783, 2.174, 7.965], [5.042, 4.357, 7.959], [1.263, 6.535, 7.958], [1.267, 0.722, 8.44], [6.293, 0.729, 8.467], [3.772, 5.078, 8.46], [-1.249, 5.081, 8.48], [0.003, 2.912, 8.477], [3.785, 0.717, 8.48], [5.037, 2.906, 8.489], [2.523, 2.903, 8.482], [1.26, 5.08, 8.487], [1.266, 0.719, 9.934], [3.769, 5.081, 9.974], [6.295, 0.73, 9.993], [0.008, 2.91, 10.012], [-1.252, 5.078, 10.027], [3.789, 0.712, 10.022], [2.518, 2.899, 10.026], [5.039, 2.905, 10.041], [1.262, 5.079, 10.041], [-2.534, 5.812, 10.489], [0.023, 1.445, 10.488], [2.517, 1.426, 10.514], [2.525, 5.83, 10.534], [3.773, 3.64, 10.56], [-1.254, 3.625, 10.571], [5.04, 1.452, 10.564], [1.27, 3.617, 10.58], [0.004, 5.801, 10.578], [0.179, 1.402, 11.809], [-2.68, 5.872, 11.812], [2.441, 1.288, 11.852], [2.601, 5.961, 11.88], [3.773, 3.748, 11.932], [1.276, 3.518, 11.962], [-1.246, 3.637, 11.978], [5.038, 1.44, 11.97], [0.016, 5.819, 11.989], [3.439, 2.22, 13.356], [1.593, 5.043, 13.386], [-0.884, 1.956, 13.395], [-1.637, 5.297, 13.403], [1.2, 0.904, 16.874], [3.866, 4.205, 16.905], [5.403, 1.08, 17.078], [-0.413, 3.884, 17.124], [-0.28, 1.837, 19.708], [-2.184, 5.438, 19.545], [3.199, 1.968, 19.352], [1.702, 5.16, 19.334], [5.137, 3.131, 22.06], [3.407, 6.222, 22.468], [1.49, 3.274, 22.349], [-0.048, 6.393, 22.119]]}, "structure_relaxed_in_r2scan": {"lattice_angstrom": [[7.553, 0.0, 0.0], [-3.777, 6.541, 0.0], [1.181, -1.962, 41.788]], "species": ["Pb", "Pb", "Pb", "Pb", "Pb", "Pb", "Pb", "Pb", "O", "O", "O", "O", "O", "O", "O", "O", "O", "C", "C", "C", "C", "C", "C", "C", "C", "C", "C", "C", "C", "C", "C", "C", "C", "C", "C", "C", "C", "C", "C", "C", "C", "C", "C", "C", "C", "C", "C", "C", "C", "C", "C", "C", "C", "C", "C", "C", "C", "C", "C", "C", "C", "C", "C", "C", "C", "C", "C", "C", "C", "C", "C", "C", "C", "C", "C", "C", "C", "C", "C", "C", "C", "C", "C", "C", "C", "C", "C", "C", "C", "C", "C", "C", "C", "C", "C", "C", "C", "C", "C", "C", "C", "C", "C", "C", "C", "C", "C", "C", "C", "C", "C", "C", "C", "C", "C", "C", "C", "C", "C", "C", "C", "C", "C", "C", "C", "C", "C", "C", "C", "C", "C", "C", "C", "C", "C", "C", "C", "C", "C", "C", "C", "C", "C", "C", "C", "C", "C", "C", "C", "C", "C", "C", "C", "C", "C", "C", "C", "C", "C", "C", "C", "C", "C", "C", "C", "C", "C", "C", "C", "C", "C", "C", "C", "C", "C", "C", "C", "C", "C", "C", "C", "C", "C", "C", "C", "C", "C", "C", "C", "C", "C", "C", "C", "C", "C", "C", "C", "C", "C", "C", "C", "C", "C", "C", "C", "C", "C", "C", "C", "C", "C", "C", "C", "C", "C", "O", "O", "O", "O", "O", "O", "O", "O", "O", "Pb", "Pb", "Pb", "Pb", "Pb", "Pb", "Pb", "Pb", "Pb", "Pb", "Pb", "Pb", "Pb", "Pb", "Pb", "Pb"], "cartesian_positions_angstrom": [[0.862, 2.708, -16.999], [4.088, 3.124, -16.942], [2.398, 5.967, -16.882], [-1.851, 6.161, -16.87], [2.38, 3.324, -13.415], [-0.156, 1.026, -13.423], [3.882, 0.488, -13.396], [-1.391, 4.032, -13.375], [3.761, 2.202, -11.998], [1.23, 2.137, -11.973], [6.248, 2.21, -11.971], [-1.351, 6.456, -11.969], [0.123, 4.413, -11.942], [5.198, 0.002, -11.902], [4.848, 4.347, -11.86], [2.522, 4.541, -11.826], [3.845, 6.381, -11.823], [3.762, 2.183, -10.596], [-1.271, 6.523, -10.596], [1.243, 2.175, -10.582], [0.008, 4.37, -10.577], [-1.265, 2.191, -10.578], [5.05, 0.007, -10.558], [5.006, 4.358, -10.53], [3.776, 6.524, -10.508], [2.508, 4.379, -10.51], [3.773, 0.723, -10.058], [-0.0, 2.908, -10.045], [-1.259, 5.081, -10.032], [2.514, 2.898, -10.04], [5.03, 2.895, -10.028], [1.27, 0.725, -10.017], [6.3, 0.733, -10.008], [1.254, 5.096, -9.988], [3.776, 5.084, -9.943], [3.772, 0.725, -8.5], [-0.0, 2.906, -8.496], [5.031, 2.898, -8.488], [-1.259, 5.084, -8.49], [2.515, 2.9, -8.492], [1.265, 0.727, -8.483], [6.296, 0.732, -8.478], [1.252, 5.092, -8.471], [3.776, 5.085, -8.448], [-1.258, 3.629, -7.974], [1.258, 3.631, -7.97], [5.034, 1.45, -7.968], [-0.004, 5.815, -7.965], [0.004, 1.456, -7.966], [2.52, 1.451, -7.967], [3.775, 3.625, -7.959], [-2.512, 5.814, -7.956], [2.516, 5.816, -7.951], [-1.258, 3.631, -6.429], [1.259, 3.631, -6.427], [0.002, 1.453, -6.425], [-0.001, 5.815, -6.424], [5.033, 1.45, -6.426], [2.52, 1.452, -6.424], [2.516, 5.816, -6.418], [-2.513, 5.814, -6.421], [3.776, 3.627, -6.421], [0.0, 4.359, -5.913], [5.037, 4.358, -5.91], [1.26, 2.179, -5.911], [-3.775, 6.541, -5.908], [3.777, 2.177, -5.907], [2.518, 4.358, -5.909], [-1.259, 2.178, -5.913], [1.258, 6.541, -5.906], [2.52, -0.001, -5.907], [1.26, 2.179, -4.37], [3.777, 2.178, -4.367], [0.0, 4.36, -4.369], [2.518, 4.36, -4.368], [-2.517, 4.358, -4.368], [0.0, 0.0, -4.368], [5.035, -0.001, -4.366], [2.519, 0.0, -4.367], [-1.258, 2.18, -4.37], [5.036, 2.905, -3.854], [3.778, 5.087, -3.855], [6.294, 0.727, -3.854], [0.0, 2.906, -3.855], [-1.259, 5.087, -3.855], [1.259, 0.726, -3.854], [2.518, 2.906, -3.854], [1.259, 5.087, -3.854], [3.777, 0.726, -3.852], [5.036, 2.907, -2.313], [3.777, 5.088, -2.313], [6.294, 0.727, -2.313], [0.0, 2.907, -2.313], [-1.259, 5.088, -2.313], [1.259, 0.727, -2.313], [2.518, 2.907, -2.313], [1.259, 5.088, -2.313], [3.777, 0.727, -2.313], [-1.259, 3.634, -1.799], [-2.518, 5.814, -1.799], [0.0, 1.454, -1.799], [1.259, 3.634, -1.799], [0.0, 5.814, -1.799], [2.518, 1.454, -1.799], [3.777, 3.634, -1.799], [2.518, 5.814, -1.799], [5.036, 1.454, -1.799], [-1.259, 3.634, -0.257], [-2.518, 5.814, -0.257], [0.0, 1.454, -0.257], [1.259, 3.634, -0.257], [0.0, 5.814, -0.257], [2.518, 1.454, -0.257], [3.777, 3.634, -0.257], [2.518, 5.814, -0.257], [5.036, 1.454, -0.257], [0.0, 4.361, 0.257], [-1.259, 6.541, 0.257], [1.259, 2.18, 0.257], [2.518, 4.361, 0.257], [1.259, 6.541, 0.257], [3.777, 2.18, 0.257], [5.036, 4.361, 0.257], [0.0, 0.0, 0.257], [-1.259, 2.18, 0.257], [0.0, 4.361, 1.799], [-1.259, 6.541, 1.799], [1.259, 2.18, 1.799], [2.518, 4.361, 1.799], [1.259, 6.541, 1.799], [3.777, 2.18, 1.799], [5.036, 4.361, 1.799], [0.0, 0.0, 1.799], [-1.259, 2.18, 1.799], [1.259, 5.088, 2.313], [3.777, 0.727, 2.313], [2.518, 2.907, 2.313], [3.777, 5.088, 2.313], [6.294, 0.727, 2.313], [5.036, 2.907, 2.313], [-1.259, 5.088, 2.313], [1.259, 0.727, 2.313], [0.0, 2.907, 2.313], [1.259, 5.088, 3.853], [3.776, 0.728, 3.855], [2.519, 2.908, 3.855], [3.777, 5.088, 3.855], [6.295, 0.728, 3.855], [5.036, 2.907, 3.856], [-1.258, 5.089, 3.854], [1.259, 0.727, 3.855], [-0.0, 2.908, 3.853], [2.517, 5.815, 4.367], [0.002, 5.815, 4.366], [-2.517, 5.815, 4.368], [5.035, 1.454, 4.37], [1.259, 3.635, 4.366], [0.001, 1.455, 4.369], [2.518, 1.455, 4.37], [-1.258, 3.635, 4.368], [3.777, 3.635, 4.371], [2.516, 5.815, 5.907], [0.002, 5.815, 5.907], [1.259, 3.637, 5.906], [-2.516, 5.815, 5.909], [5.035, 1.455, 5.914], [-0.0, 1.457, 5.909], [2.52, 1.455, 5.912], [-1.258, 3.636, 5.91], [3.778, 3.635, 5.915], [0.001, 4.363, 6.426], [3.774, 6.543, 6.417], [1.26, 2.186, 6.422], [6.294, 2.185, 6.425], [3.779, 2.182, 6.432], [-1.254, 6.54, 6.423], [2.515, 4.361, 6.424], [5.039, 4.362, 6.427], [1.259, 6.54, 6.425], [3.773, 6.544, 7.949], [1.26, 2.187, 7.959], [0.002, 4.365, 7.97], [-1.252, 6.54, 7.962], [-1.259, 2.189, 7.967], [2.516, 4.36, 7.965], [3.779, 2.183, 7.978], [5.037, 4.361, 7.97], [1.26, 6.54, 7.968], [1.262, 0.728, 8.451], [6.292, 0.735, 8.477], [3.772, 5.088, 8.468], [-1.253, 5.087, 8.492], [0.003, 2.916, 8.488], [3.786, 0.724, 8.49], [5.038, 2.911, 8.498], [2.519, 2.909, 8.491], [1.262, 5.085, 8.498], [1.261, 0.727, 9.948], [3.767, 5.089, 9.982], [6.291, 0.74, 10.004], [0.002, 2.921, 10.026], [-1.251, 5.088, 10.04], [3.787, 0.723, 10.032], [2.52, 2.905, 10.033], [5.036, 2.914, 10.05], [1.26, 5.087, 10.052], [-2.526, 5.817, 10.507], [0.026, 1.45, 10.514], [2.517, 1.43, 10.537], [2.533, 5.835, 10.55], [3.78, 3.652, 10.576], [-1.256, 3.637, 10.589], [5.039, 1.463, 10.583], [1.277, 3.619, 10.599], [0.008, 5.812, 10.591], [0.161, 1.405, 11.83], [-2.68, 5.873, 11.822], [2.436, 1.286, 11.871], [2.601, 5.968, 11.887], [3.775, 3.777, 11.938], [1.274, 3.512, 11.969], [-1.253, 3.645, 11.988], [5.022, 1.446, 11.98], [0.03, 5.828, 11.989], [3.429, 2.258, 13.37], [1.595, 5.048, 13.409], [-0.912, 1.968, 13.43], [-1.592, 5.337, 13.416], [1.185, 0.982, 16.878], [3.742, 4.05, 16.828], [5.367, 0.953, 16.976], [-0.385, 3.868, 16.888], [-0.257, 1.961, 19.672], [-2.068, 5.286, 19.43], [3.379, 1.781, 19.456], [1.986, 5.056, 19.457], [5.124, 3.241, 22.164], [3.299, 6.442, 22.373], [1.404, 3.22, 22.365], [-0.192, 6.225, 22.189]]}}, {"contact_face": "(111)", "contact_strains_percent": [-5.7, -5.7], "area_angstrom2": 38.4, "formula": "C154O14Pb18", "electron_barrier_eV": 4.13, "hole_barrier_eV": 1.17, "interface_energy_J_per_m2": -1.77, "k_mesh": [6, 6, 1], "largest_force_eV_per_angstrom": 0.111, "relaxation_settled": true, "thickest_mixed_layer_angstrom": 0.0, "contact_atoms": 18, "contact_atoms_over_3.6_angstrom_from_the_semiconductors": 12, "structure_from_the_learned_potential": {"lattice_angstrom": [[-1.259, 6.541, 0.0], [-5.035, -4.361, 0.0], [-1.095, -0.247, 39.808]], "species": ["Pb", "Pb", "Pb", "O", "O", "O", "O", "O", "O", "O", "C", "C", "C", "C", "C", "C", "C", "C", "C", "C", "C", "C", "C", "C", "C", "C", "C", "C", "C", "C", "C", "C", "C", "C", "C", "C", "C", "C", "C", "C", "C", "C", "C", "C", "C", "C", "C", "C", "C", "C", "C", "C", "C", "C", "C", "C", "C", "C", "C", "C", "C", "C", "C", "C", "C", "C", "C", "C", "C", "C", "C", "C", "C", "C", "C", "C", "C", "C", "C", "C", "C", "C", "C", "C", "C", "C", "C", "C", "C", "C", "C", "C", "C", "C", "C", "C", "C", "C", "C", "C", "C", "C", "C", "C", "C", "C", "C", "C", "C", "C", "C", "C", "C", "C", "C", "C", "C", "C", "C", "C", "C", "C", "C", "C", "C", "C", "C", "C", "C", "C", "C", "C", "C", "C", "C", "C", "C", "C", "C", "C", "C", "C", "C", "C", "C", "C", "C", "C", "C", "C", "C", "C", "C", "C", "C", "C", "C", "C", "C", "C", "C", "C", "C", "C", "O", "O", "O", "O", "O", "O", "O", "Pb", "Pb", "Pb", "Pb", "Pb", "Pb", "Pb", "Pb", "Pb", "Pb", "Pb", "Pb", "Pb", "Pb", "Pb"], "cartesian_positions_angstrom": [[-2.233, 2.691, -13.387], [-2.983, -1.163, -13.357], [-5.37, 1.437, -13.368], [-2.512, 4.415, -12.021], [-3.811, 2.184, -11.948], [-4.992, -0.108, -11.944], [-2.49, 0.178, -11.881], [-3.812, -2.321, -11.882], [-0.151, 0.054, -11.853], [-1.084, 2.135, -11.841], [-2.521, 4.369, -10.599], [-5.027, -0.012, -10.564], [-3.785, 2.179, -10.551], [-3.776, -2.195, -10.539], [-2.518, 0.027, -10.533], [-0.017, 0.003, -10.521], [-1.24, 2.182, -10.513], [-2.522, 2.914, -10.044], [-2.512, -1.448, -10.039], [-1.262, 5.079, -10.034], [-3.783, 0.732, -10.01], [-5.037, 2.903, -9.994], [-5.027, -1.451, -9.985], [-1.261, 0.732, -9.961], [-2.513, -1.453, -8.491], [-2.521, 2.913, -8.492], [-1.259, 5.08, -8.489], [-3.782, 0.729, -8.479], [-5.036, 2.903, -8.472], [-5.029, -1.45, -8.47], [-1.26, 0.728, -8.458], [-1.26, 3.633, -7.962], [-2.522, 1.458, -7.96], [-5.038, 1.451, -7.959], [-3.775, 3.634, -7.964], [-1.257, -0.731, -7.959], [-3.772, -0.725, -7.96], [-5.033, -2.906, -7.95], [-2.52, 1.457, -6.421], [-5.037, 1.451, -6.419], [-1.261, 3.634, -6.42], [-5.033, -2.906, -6.416], [-3.775, 3.635, -6.42], [-1.257, -0.731, -6.42], [-3.772, -0.726, -6.42], [-3.775, -2.179, -5.904], [-3.777, 2.18, -5.907], [-6.294, 2.179, -5.905], [-1.26, 2.18, -5.907], [-2.517, 4.361, -5.904], [-5.035, -0.002, -5.907], [-2.515, 0.0, -5.908], [-3.775, -2.181, -4.366], [-5.035, -4.361, -4.365], [-3.776, 2.181, -4.367], [-1.258, 2.181, -4.367], [-2.517, 0.001, -4.367], [-2.518, 4.361, -4.364], [-5.036, -0.0, -4.365], [-5.035, -1.454, -3.853], [-1.259, 5.088, -3.852], [-3.776, 0.727, -3.854], [-5.035, 2.907, -3.854], [-1.259, 0.727, -3.854], [-2.517, 2.908, -3.852], [-2.518, -1.453, -3.853], [-5.036, -1.454, -2.313], [-1.259, 5.088, -2.313], [-3.777, 0.727, -2.313], [-5.036, 2.907, -2.313], [-1.259, 0.727, -2.313], [-2.518, 2.907, -2.313], [-2.518, -1.454, -2.313], [-3.777, -0.727, -1.799], [-5.036, 1.454, -1.799], [-2.518, 1.454, -1.799], [-3.777, 3.634, -1.799], [-5.036, -2.907, -1.799], [-1.259, 3.634, -1.799], [-1.259, -0.727, -1.799], [-3.777, -0.727, -0.257], [-5.036, 1.454, -0.257], [-2.518, 1.454, -0.257], [-3.777, 3.634, -0.257], [-5.036, -2.907, -0.257], [-1.259, 3.634, -0.257], [-1.259, -0.727, -0.257], [-2.518, 0.0, 0.257], [-3.777, 2.18, 0.257], [-1.259, 2.18, 0.257], [-2.518, 4.361, 0.257], [-3.777, -2.18, 0.257], [-5.036, 0.0, 0.257], [-1.259, 6.541, 0.257], [-2.518, 0.0, 1.799], [-3.777, 2.18, 1.799], [-1.259, 2.18, 1.799], [-2.518, 4.361, 1.799], [-3.777, -2.18, 1.799], [-5.036, 0.0, 1.799], [-1.259, 6.541, 1.799], [-1.259, 0.727, 2.313], [-2.518, 2.907, 2.313], [-5.036, -1.454, 2.313], [-1.259, 5.088, 2.313], [-2.518, -1.454, 2.313], [-3.777, 0.727, 2.313], [-5.036, 2.907, 2.313], [-1.26, 0.727, 3.853], [-2.519, 2.907, 3.853], [-5.036, -1.454, 3.853], [-1.259, 5.088, 3.853], [-2.519, -1.455, 3.853], [-3.777, 0.728, 3.853], [-5.037, 2.908, 3.853], [-1.26, -0.728, 4.366], [-3.777, -0.726, 4.364], [-1.26, 3.634, 4.365], [-5.036, 1.454, 4.366], [-2.518, 1.454, 4.367], [-5.036, -2.907, 4.366], [-3.778, 3.633, 4.366], [-3.777, -0.726, 5.904], [-1.261, -0.728, 5.906], [-5.035, 1.453, 5.906], [-1.259, 3.634, 5.906], [-2.516, 1.454, 5.908], [-5.035, -2.906, 5.906], [-3.779, 3.634, 5.907], [-1.26, 6.542, 6.416], [-2.518, -0.001, 6.422], [-5.034, -0.001, 6.42], [-1.257, 2.184, 6.421], [-2.522, 4.359, 6.42], [-3.775, 2.177, 6.421], [-3.778, -2.178, 6.422], [-6.295, 2.183, 7.949], [-2.519, -0.002, 7.963], [-5.033, -0.002, 7.958], [-2.524, 4.359, 7.959], [-3.776, 2.176, 7.96], [-1.258, 2.186, 7.961], [-3.777, -2.178, 7.965], [-1.261, 5.087, 8.458], [-1.259, 0.734, 8.47], [-2.522, 2.904, 8.479], [-5.032, 2.905, 8.473], [-3.772, 0.721, 8.489], [-5.034, -1.449, 8.493], [-2.524, -1.454, 8.491], [-1.264, 5.087, 9.962], [-1.256, 0.734, 9.986], [-5.032, 2.904, 9.997], [-2.524, 2.905, 10.011], [-3.769, 0.719, 10.034], [-5.037, -1.449, 10.042], [-2.524, -1.453, 10.041], [-1.249, -0.713, 10.511], [-5.046, 1.439, 10.52], [-1.28, 3.646, 10.536], [-5.023, -2.916, 10.544], [-3.779, 3.627, 10.548], [-2.503, 1.453, 10.562], [-3.783, -0.728, 10.595], [-1.134, -0.604, 11.84], [-5.157, 1.346, 11.852], [-1.4, 3.742, 11.886], [-4.935, -3.017, 11.888], [-2.4, 1.429, 11.942], [-3.8, 3.61, 11.947], [-3.816, -0.693, 12.02], [-5.495, -1.7, 13.359], [-3.923, 1.9, 13.356], [-2.179, -1.315, 13.393], [-4.497, 0.843, 16.91], [-1.982, 3.112, 16.851], [-3.852, -2.42, 17.076], [-1.361, -0.149, 16.889], [-3.324, -0.547, 19.971], [-0.82, 1.595, 19.921], [-3.951, 2.704, 19.927], [-1.433, 4.861, 19.864], [-3.257, 4.445, 22.851], [-5.759, 2.318, 22.836], [-2.634, 1.112, 23.048], [-5.208, -0.988, 22.895]]}, "structure_relaxed_in_r2scan": {"lattice_angstrom": [[-1.259, 6.541, 0.0], [-5.035, -4.361, 0.0], [-0.837, -0.266, 39.942]], "species": ["Pb", "Pb", "Pb", "O", "O", "O", "O", "O", "O", "O", "C", "C", "C", "C", "C", "C", "C", "C", "C", "C", "C", "C", "C", "C", "C", "C", "C", "C", "C", "C", "C", "C", "C", "C", "C", "C", "C", "C", "C", "C", "C", "C", "C", "C", "C", "C", "C", "C", "C", "C", "C", "C", "C", "C", "C", "C", "C", "C", "C", "C", "C", "C", "C", "C", "C", "C", "C", "C", "C", "C", "C", "C", "C", "C", "C", "C", "C", "C", "C", "C", "C", "C", "C", "C", "C", "C", "C", "C", "C", "C", "C", "C", "C", "C", "C", "C", "C", "C", "C", "C", "C", "C", "C", "C", "C", "C", "C", "C", "C", "C", "C", "C", "C", "C", "C", "C", "C", "C", "C", "C", "C", "C", "C", "C", "C", "C", "C", "C", "C", "C", "C", "C", "C", "C", "C", "C", "C", "C", "C", "C", "C", "C", "C", "C", "C", "C", "C", "C", "C", "C", "C", "C", "C", "C", "C", "C", "C", "C", "C", "C", "C", "C", "C", "C", "O", "O", "O", "O", "O", "O", "O", "Pb", "Pb", "Pb", "Pb", "Pb", "Pb", "Pb", "Pb", "Pb", "Pb", "Pb", "Pb", "Pb", "Pb", "Pb"], "cartesian_positions_angstrom": [[-2.228, 2.668, -13.431], [-2.912, -1.197, -13.38], [-5.375, 1.405, -13.385], [-2.509, 4.407, -12.013], [-3.821, 2.192, -11.963], [-4.987, -0.114, -11.94], [-2.495, 0.191, -11.895], [-3.83, -2.306, -11.897], [-0.151, 0.053, -11.863], [-1.094, 2.145, -11.853], [-2.513, 4.359, -10.605], [-5.02, -0.022, -10.575], [-3.777, 2.17, -10.574], [-3.771, -2.201, -10.561], [-2.512, 0.016, -10.556], [-0.01, -0.008, -10.538], [-1.235, 2.17, -10.529], [-2.522, 2.914, -10.049], [-2.514, -1.444, -10.048], [-1.262, 5.079, -10.035], [-3.782, 0.733, -10.018], [-5.036, 2.906, -10.005], [-5.026, -1.45, -9.992], [-1.26, 0.73, -9.973], [-2.515, -1.453, -8.497], [-2.52, 2.912, -8.495], [-1.259, 5.081, -8.49], [-3.779, 0.731, -8.482], [-5.034, 2.904, -8.478], [-5.029, -1.45, -8.474], [-1.259, 0.727, -8.465], [-1.26, 3.634, -7.965], [-2.52, 1.459, -7.964], [-5.038, 1.454, -7.964], [-3.774, 3.638, -7.97], [-1.258, -0.729, -7.966], [-3.772, -0.722, -7.964], [-5.033, -2.904, -7.956], [-2.519, 1.457, -6.424], [-5.037, 1.454, -6.424], [-1.26, 3.635, -6.424], [-5.032, -2.906, -6.421], [-3.775, 3.636, -6.427], [-1.258, -0.729, -6.426], [-3.773, -0.724, -6.423], [-3.773, -2.178, -5.908], [-3.776, 2.182, -5.91], [-6.294, 2.181, -5.909], [-1.258, 2.182, -5.91], [-2.517, 4.362, -5.909], [-5.034, 0.002, -5.91], [-2.515, 0.002, -5.909], [-3.774, -2.179, -4.367], [-5.034, -4.36, -4.368], [-3.776, 2.182, -4.369], [-1.259, 2.182, -4.369], [-2.516, 0.002, -4.368], [-2.516, 4.361, -4.368], [-5.035, -0.001, -4.368], [-5.034, -1.454, -3.854], [-1.257, 5.088, -3.854], [-3.776, 0.728, -3.855], [-5.034, 2.908, -3.854], [-1.257, 0.728, -3.854], [-2.517, 2.908, -3.854], [-2.515, -1.452, -3.854], [-5.036, -1.454, -2.313], [-1.259, 5.088, -2.313], [-3.777, 0.727, -2.313], [-5.036, 2.907, -2.313], [-1.259, 0.727, -2.313], [-2.518, 2.907, -2.313], [-2.518, -1.454, -2.313], [-3.777, -0.727, -1.799], [-5.036, 1.454, -1.799], [-2.518, 1.454, -1.799], [-3.777, 3.634, -1.799], [-5.036, -2.907, -1.799], [-1.259, 3.634, -1.799], [-1.259, -0.727, -1.799], [-3.777, -0.727, -0.257], [-5.036, 1.454, -0.257], [-2.518, 1.454, -0.257], [-3.777, 3.634, -0.257], [-5.036, -2.907, -0.257], [-1.259, 3.634, -0.257], [-1.259, -0.727, -0.257], [-2.518, 0.0, 0.257], [-3.777, 2.18, 0.257], [-1.259, 2.18, 0.257], [-2.518, 4.361, 0.257], [-3.777, -2.18, 0.257], [-5.036, 0.0, 0.257], [-1.259, 6.541, 0.257], [-2.518, 0.0, 1.799], [-3.777, 2.18, 1.799], [-1.259, 2.18, 1.799], [-2.518, 4.361, 1.799], [-3.777, -2.18, 1.799], [-5.036, 0.0, 1.799], [-1.259, 6.541, 1.799], [-1.259, 0.727, 2.313], [-2.518, 2.907, 2.313], [-5.036, -1.454, 2.313], [-1.259, 5.088, 2.313], [-2.518, -1.454, 2.313], [-3.777, 0.727, 2.313], [-5.036, 2.907, 2.313], [-1.263, 0.727, 3.855], [-2.518, 2.908, 3.855], [-5.037, -1.454, 3.854], [-1.261, 5.089, 3.854], [-2.522, -1.453, 3.854], [-3.777, 0.728, 3.854], [-5.038, 2.908, 3.854], [-1.262, -0.727, 4.368], [-3.779, -0.726, 4.368], [-1.26, 3.636, 4.369], [-5.036, 1.454, 4.367], [-2.519, 1.455, 4.371], [-5.038, -2.907, 4.367], [-3.778, 3.634, 4.368], [-3.777, -0.727, 5.909], [-1.262, -0.725, 5.909], [-5.036, 1.454, 5.908], [-1.261, 3.637, 5.91], [-2.519, 1.455, 5.913], [-5.038, -2.905, 5.909], [-3.78, 3.636, 5.909], [-1.259, 6.544, 6.42], [-2.52, -0.0, 6.427], [-5.034, -0.0, 6.423], [-1.259, 2.186, 6.426], [-2.523, 4.363, 6.424], [-3.778, 2.181, 6.424], [-3.779, -2.178, 6.426], [-6.294, 2.185, 7.955], [-2.519, 0.002, 7.969], [-5.033, -0.001, 7.963], [-2.525, 4.364, 7.964], [-3.778, 2.178, 7.964], [-1.262, 2.188, 7.967], [-3.78, -2.177, 7.97], [-1.261, 5.09, 8.463], [-1.257, 0.737, 8.472], [-2.526, 2.911, 8.482], [-5.034, 2.91, 8.48], [-3.775, 0.726, 8.492], [-5.036, -1.447, 8.497], [-2.525, -1.45, 8.497], [-1.262, 5.088, 9.972], [-1.257, 0.736, 9.989], [-5.032, 2.907, 10.01], [-2.526, 2.91, 10.017], [-3.772, 0.724, 10.034], [-5.037, -1.445, 10.049], [-2.525, -1.451, 10.049], [-1.256, -0.703, 10.533], [-5.057, 1.454, 10.54], [-1.288, 3.652, 10.558], [-5.034, -2.902, 10.565], [-3.788, 3.639, 10.574], [-2.511, 1.465, 10.57], [-3.787, -0.71, 10.606], [-1.128, -0.601, 11.852], [-5.157, 1.361, 11.867], [-1.408, 3.732, 11.903], [-4.96, -2.995, 11.902], [-2.387, 1.435, 11.926], [-3.814, 3.615, 11.962], [-3.784, -0.678, 12.009], [-5.387, -1.606, 13.402], [-3.88, 1.881, 13.378], [-2.121, -1.342, 13.449], [-5.387, 1.269, 16.433], [-2.705, 3.36, 16.487], [-4.569, -1.877, 17.441], [-2.084, 0.27, 17.343], [-3.573, -0.64, 20.436], [-1.095, 1.597, 20.406], [-4.117, 2.647, 19.491], [-1.559, 4.805, 19.466], [-3.18, 3.66, 22.501], [-5.634, 1.46, 22.508], [-2.669, 0.32, 23.531], [-5.292, -1.891, 23.446]]}}, {"contact_face": "(111)", "contact_strains_percent": [-5.7, -5.7], "area_angstrom2": 38.4, "formula": "C126O14Pb18", "electron_barrier_eV": 4.14, "hole_barrier_eV": 1.16, "interface_energy_J_per_m2": -1.75, "k_mesh": [6, 6, 1], "largest_force_eV_per_angstrom": 0.153, "relaxation_settled": true, "thickest_mixed_layer_angstrom": 0.0, "contact_atoms": 18, "contact_atoms_over_3.6_angstrom_from_the_semiconductors": 12, "structure_from_the_learned_potential": {"lattice_angstrom": [[-1.259, 6.541, 0.0], [-5.035, -4.361, 0.0], [0.193, 1.49, 35.745]], "species": ["Pb", "Pb", "Pb", "O", "O", "O", "O", "O", "O", "O", "C", "C", "C", "C", "C", "C", "C", "C", "C", "C", "C", "C", "C", "C", "C", "C", "C", "C", "C", "C", "C", "C", "C", "C", "C", "C", "C", "C", "C", "C", "C", "C", "C", "C", "C", "C", "C", "C", "C", "C", "C", "C", "C", "C", "C", "C", "C", "C", "C", "C", "C", "C", "C", "C", "C", "C", "C", "C", "C", "C", "C", "C", "C", "C", "C", "C", "C", "C", "C", "C", "C", "C", "C", "C", "C", "C", "C", "C", "C", "C", "C", "C", "C", "C", "C", "C", "C", "C", "C", "C", "C", "C", "C", "C", "C", "C", "C", "C", "C", "C", "C", "C", "C", "C", "C", "C", "C", "C", "C", "C", "C", "C", "C", "C", "C", "C", "C", "C", "C", "C", "C", "C", "C", "C", "C", "C", "O", "O", "O", "O", "O", "O", "O", "Pb", "Pb", "Pb", "Pb", "Pb", "Pb", "Pb", "Pb", "Pb", "Pb", "Pb", "Pb", "Pb", "Pb", "Pb"], "cartesian_positions_angstrom": [[-1.177, 3.999, -11.337], [-3.587, -2.455, -11.311], [-2.536, 0.91, -11.307], [-2.56, 2.889, -9.974], [-5.016, -1.494, -9.894], [-2.437, -1.361, -9.89], [-3.94, 0.662, -9.824], [-1.112, 0.765, -9.833], [-5.014, 2.741, -9.804], [-1.315, 5.26, -9.784], [-2.519, 2.904, -8.547], [-2.51, -1.44, -8.51], [-5.03, -1.458, -8.498], [-1.241, 0.732, -8.489], [-3.796, 0.712, -8.474], [-5.03, 2.888, -8.47], [-1.266, 5.104, -8.454], [-1.262, 3.628, -7.985], [-2.518, 1.458, -7.988], [-3.768, 3.636, -7.983], [-3.778, -0.738, -7.951], [-5.029, -2.903, -7.941], [-1.264, -0.722, -7.927], [-5.037, 1.45, -7.904], [-3.772, 3.636, -6.437], [-1.262, 3.63, -6.435], [-2.52, 1.453, -6.439], [-5.029, -2.905, -6.418], [-3.774, -0.726, -6.425], [-1.264, -0.724, -6.413], [-5.034, 1.454, -6.403], [-2.519, 4.358, -5.908], [-1.261, 2.18, -5.913], [-3.771, -2.175, -5.904], [-2.519, 0.001, -5.902], [-3.77, 2.182, -5.906], [-5.036, -0.003, -5.907], [-0.002, 0.0, -5.896], [-1.257, 2.185, -4.37], [-2.515, 4.359, -4.369], [-2.518, 0.004, -4.364], [-3.773, -2.179, -4.364], [-3.774, 2.182, -4.367], [-5.039, -0.002, -4.369], [0.002, 0.006, -4.364], [-5.035, -1.451, -3.852], [-1.26, 5.09, -3.853], [-3.778, 0.727, -3.854], [-5.032, 2.91, -3.85], [-1.259, 0.732, -3.852], [-2.516, 2.908, -3.852], [-2.514, -1.452, -3.854], [-5.036, -1.454, -2.313], [-1.259, 5.088, -2.313], [-3.777, 0.727, -2.313], [-5.036, 2.907, -2.313], [-1.259, 0.727, -2.313], [-2.518, 2.907, -2.313], [-2.518, -1.454, -2.313], [-3.777, -0.727, -1.799], [-5.036, 1.454, -1.799], [-2.518, 1.454, -1.799], [-3.777, 3.634, -1.799], [-5.036, -2.907, -1.799], [-1.259, 3.634, -1.799], [-1.259, -0.727, -1.799], [-3.777, -0.727, -0.257], [-5.036, 1.454, -0.257], [-2.518, 1.454, -0.257], [-3.777, 3.634, -0.257], [-5.036, -2.907, -0.257], [-1.259, 3.634, -0.257], [-1.259, -0.727, -0.257], [-2.518, 0.0, 0.257], [-3.777, 2.18, 0.257], [-1.259, 2.18, 0.257], [-2.518, 4.361, 0.257], [-3.777, -2.18, 0.257], [-5.036, 0.0, 0.257], [-1.259, 6.541, 0.257], [-2.518, 0.0, 1.799], [-3.777, 2.18, 1.799], [-1.259, 2.18, 1.799], [-2.518, 4.361, 1.799], [-3.777, -2.18, 1.799], [-5.036, 0.0, 1.799], [-1.259, 6.541, 1.799], [-1.259, 0.727, 2.313], [-2.518, 2.907, 2.313], [-5.036, -1.454, 2.313], [-1.259, 5.088, 2.313], [-2.518, -1.454, 2.313], [-3.777, 0.727, 2.313], [-5.036, 2.907, 2.313], [-1.262, 0.727, 3.855], [-2.521, 2.909, 3.85], [-5.037, -1.456, 3.851], [-1.258, 5.088, 3.85], [-2.514, -1.453, 3.852], [-3.778, 0.729, 3.853], [-5.037, 2.909, 3.854], [-1.262, 3.633, 4.363], [-2.523, 1.457, 4.365], [-3.775, -0.73, 4.363], [-5.037, 1.456, 4.366], [-1.254, -0.726, 4.367], [-5.037, -2.906, 4.372], [-3.777, 3.635, 4.369], [-1.26, 3.632, 5.896], [-3.774, -0.728, 5.902], [-2.523, 1.448, 5.904], [-5.035, 1.461, 5.904], [-1.258, -0.727, 5.905], [-5.034, -2.907, 5.911], [-3.781, 3.632, 5.911], [-5.035, 0.003, 6.403], [-1.268, 2.176, 6.411], [-2.519, 4.361, 6.419], [-2.514, -0.005, 6.427], [-5.036, -4.355, 6.431], [-3.774, -2.182, 6.435], [-3.779, 2.179, 6.436], [-5.036, -0.003, 7.906], [-1.265, 2.181, 7.925], [-2.518, 4.365, 7.944], [-2.514, -0.003, 7.957], [-5.031, -4.352, 7.976], [-3.782, 2.178, 7.984], [-3.775, -2.187, 7.986], [-5.054, -1.451, 8.46], [-1.242, 5.085, 8.467], [-3.779, 0.704, 8.479], [-2.518, 2.919, 8.486], [-2.512, -1.452, 8.495], [-1.265, 0.741, 8.503], [-5.033, 2.9, 8.541], [-5.209, -1.409, 9.789], [-1.099, 5.029, 9.801], [-3.8, 0.547, 9.827], [-2.477, 3.043, 9.831], [-1.295, 0.846, 9.884], [-2.476, -1.455, 9.895], [-5.036, 2.859, 9.968], [-0.926, -0.696, 11.306], [-3.311, 1.886, 11.305], [-4.062, -1.957, 11.335], [-5.045, 2.236, 14.824], [-2.572, 4.377, 14.691], [-4.444, -0.99, 15.022], [-1.862, 1.117, 15.096], [-5.806, 0.528, 17.804], [-3.31, 2.752, 17.814], [-5.175, -2.747, 18.012], [-2.643, -0.56, 17.994], [-1.392, 3.126, 20.808], [-3.967, 0.92, 20.735], [-0.865, -0.138, 20.99], [-3.306, -2.412, 21.107]]}, "structure_relaxed_in_r2scan": {"lattice_angstrom": [[-1.259, 6.541, 0.0], [-5.035, -4.361, 0.0], [-0.605, 1.884, 36.102]], "species": ["Pb", "Pb", "Pb", "O", "O", "O", "O", "O", "O", "O", "C", "C", "C", "C", "C", "C", "C", "C", "C", "C", "C", "C", "C", "C", "C", "C", "C", "C", "C", "C", "C", "C", "C", "C", "C", "C", "C", "C", "C", "C", "C", "C", "C", "C", "C", "C", "C", "C", "C", "C", "C", "C", "C", "C", "C", "C", "C", "C", "C", "C", "C", "C", "C", "C", "C", "C", "C", "C", "C", "C", "C", "C", "C", "C", "C", "C", "C", "C", "C", "C", "C", "C", "C", "C", "C", "C", "C", "C", "C", "C", "C", "C", "C", "C", "C", "C", "C", "C", "C", "C", "C", "C", "C", "C", "C", "C", "C", "C", "C", "C", "C", "C", "C", "C", "C", "C", "C", "C", "C", "C", "C", "C", "C", "C", "C", "C", "C", "C", "C", "C", "C", "C", "C", "C", "C", "C", "O", "O", "O", "O", "O", "O", "O", "Pb", "Pb", "Pb", "Pb", "Pb", "Pb", "Pb", "Pb", "Pb", "Pb", "Pb", "Pb", "Pb", "Pb", "Pb"], "cartesian_positions_angstrom": [[-1.215, 3.953, -11.356], [-3.609, -2.422, -11.341], [-2.538, 0.912, -11.329], [-2.568, 2.869, -9.962], [-5.022, -1.491, -9.881], [-2.439, -1.351, -9.893], [-3.949, 0.658, -9.839], [-1.117, 0.758, -9.837], [-5.021, 2.757, -9.824], [-1.299, 5.241, -9.803], [-2.516, 2.889, -8.553], [-2.503, -1.449, -8.524], [-5.026, -1.467, -8.499], [-1.238, 0.722, -8.5], [-3.785, 0.703, -8.5], [-5.026, 2.88, -8.492], [-1.258, 5.087, -8.48], [-1.264, 3.625, -7.989], [-2.525, 1.453, -7.991], [-3.771, 3.636, -7.987], [-3.777, -0.733, -7.959], [-5.033, -2.907, -7.945], [-1.263, -0.722, -7.94], [-5.035, 1.447, -7.921], [-3.775, 3.635, -6.437], [-1.264, 3.629, -6.437], [-2.522, 1.452, -6.44], [-5.032, -2.908, -6.419], [-3.777, -0.736, -6.425], [-1.262, -0.726, -6.418], [-5.036, 1.448, -6.41], [-2.52, 4.359, -5.912], [-1.263, 2.18, -5.914], [-3.774, -2.182, -5.905], [-2.521, -0.001, -5.909], [-3.775, 2.183, -5.909], [-5.037, -0.007, -5.908], [-0.002, 0.001, -5.899], [-1.262, 2.18, -4.369], [-2.521, 4.361, -4.369], [-2.52, 0.002, -4.368], [-3.776, -2.182, -4.368], [-3.776, 2.183, -4.368], [-5.038, -0.004, -4.368], [-0.001, 0.002, -4.365], [-5.035, -1.456, -3.855], [-1.26, 5.088, -3.855], [-3.778, 0.728, -3.855], [-5.035, 2.909, -3.853], [-1.26, 0.726, -3.853], [-2.519, 2.909, -3.854], [-2.521, -1.453, -3.854], [-5.036, -1.454, -2.313], [-1.259, 5.088, -2.313], [-3.777, 0.727, -2.313], [-5.036, 2.907, -2.313], [-1.259, 0.727, -2.313], [-2.518, 2.907, -2.313], [-2.518, -1.454, -2.313], [-3.777, -0.727, -1.799], [-5.036, 1.454, -1.799], [-2.518, 1.454, -1.799], [-3.777, 3.634, -1.799], [-5.036, -2.907, -1.799], [-1.259, 3.634, -1.799], [-1.259, -0.727, -1.799], [-3.777, -0.727, -0.257], [-5.036, 1.454, -0.257], [-2.518, 1.454, -0.257], [-3.777, 3.634, -0.257], [-5.036, -2.907, -0.257], [-1.259, 3.634, -0.257], [-1.259, -0.727, -0.257], [-2.518, 0.0, 0.257], [-3.777, 2.18, 0.257], [-1.259, 2.18, 0.257], [-2.518, 4.361, 0.257], [-3.777, -2.18, 0.257], [-5.036, 0.0, 0.257], [-1.259, 6.541, 0.257], [-2.518, 0.0, 1.799], [-3.777, 2.18, 1.799], [-1.259, 2.18, 1.799], [-2.518, 4.361, 1.799], [-3.777, -2.18, 1.799], [-5.036, 0.0, 1.799], [-1.259, 6.541, 1.799], [-1.259, 0.727, 2.313], [-2.518, 2.907, 2.313], [-5.036, -1.454, 2.313], [-1.259, 5.088, 2.313], [-2.518, -1.454, 2.313], [-3.777, 0.727, 2.313], [-5.036, 2.907, 2.313], [-1.258, 0.726, 3.856], [-2.52, 2.905, 3.854], [-5.035, -1.455, 3.854], [-1.26, 5.087, 3.854], [-2.518, -1.456, 3.855], [-3.777, 0.724, 3.856], [-5.035, 2.907, 3.854], [-1.26, 3.631, 4.364], [-2.52, 1.452, 4.369], [-3.774, -0.732, 4.367], [-5.036, 1.455, 4.368], [-1.258, -0.726, 4.368], [-5.032, -2.908, 4.368], [-3.777, 3.632, 4.37], [-1.262, 3.632, 5.898], [-3.774, -0.734, 5.906], [-2.522, 1.449, 5.911], [-5.036, 1.456, 5.909], [-1.258, -0.725, 5.908], [-5.034, -2.908, 5.912], [-3.779, 3.63, 5.913], [-5.034, -0.003, 6.406], [-1.264, 2.178, 6.419], [-2.52, 4.365, 6.419], [-2.516, -0.004, 6.428], [-5.035, -4.354, 6.436], [-3.773, -2.185, 6.441], [-3.779, 2.18, 6.438], [-5.033, -0.007, 7.912], [-1.266, 2.177, 7.942], [-2.518, 4.365, 7.943], [-2.514, -0.005, 7.966], [-5.034, -4.353, 7.985], [-3.779, 2.175, 7.985], [-3.769, -2.188, 7.999], [-5.056, -1.446, 8.482], [-1.246, 5.093, 8.474], [-3.787, 0.716, 8.493], [-2.521, 2.934, 8.495], [-2.514, -1.44, 8.521], [-1.274, 0.748, 8.522], [-5.035, 2.907, 8.558], [-5.182, -1.43, 9.81], [-1.103, 5.002, 9.794], [-3.828, 0.552, 9.827], [-2.482, 3.064, 9.831], [-1.294, 0.833, 9.903], [-2.457, -1.433, 9.909], [-5.021, 2.828, 9.962], [-0.825, -0.713, 11.348], [-3.106, 1.79, 11.317], [-3.99, -2.022, 11.34], [-5.054, 1.808, 14.674], [-2.562, 3.958, 14.586], [-4.3, -1.448, 15.447], [-1.728, 0.706, 15.456], [-5.951, 0.688, 17.653], [-3.464, 2.879, 17.624], [-5.203, -2.569, 18.476], [-2.666, -0.409, 18.457], [-1.808, 3.69, 20.666], [-4.416, 1.558, 20.741], [-1.257, 0.409, 21.516], [-3.679, -1.847, 21.48]]}}], "run_times": ["structure search with the learned potential PET-MAD, 3 runs (158 to 240 atoms): 1,239 to 1,781 s each on 16 vCPUs (AMD EPYC).", "r²SCAN relaxation in our DFT code, 3 runs (158 to 240 atoms): 219 to 439 s each on 16 vCPUs (AMD EPYC, Intel Xeon).", "r²SCAN single point in our DFT code, 3 runs (158 to 240 atoms): 454 to 1,102 s each on 16 vCPUs (AMD EPYC, Intel Xeon)."]}